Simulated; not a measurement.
{"formula": "LaMg2PtSi", "space_group": "I4mm", "property": "plasma frequency and Fermi velocity", "method": {"name": "r²SCAN", "program": "The DFT code and BoltzTraP2 26.3.1", "known_error": "In our tests on 28 metals, its plasma frequencies missed the measured ones by 13% in the median and were mostly too high, most of all in the magnets Fe and FeSn, at 1.7 and 2.6 times the measured."}, "notes": ["BoltzTraP2 interpolated the bands from 180 irreducible k-points. The sums over the Fermi surface are at 300 K, without spin–orbit coupling. The plasma frequency is Drude's, unscreened. All electrons are taken to have one mean free path λ, which isn't calculated. Correlations that make electrons heavier are left out."], "structure": {"cell": {"a": 4.305, "c": 11.627}, "sites": [["La", "2a", 0, 0, 0], ["Mg", "4b", 0, 0.5, 0.2426], ["Pt", "2a", 0, 0, 0.3825], ["Si", "2a", 0, 0, 0.5906]], "relaxed_in": "r²SCAN", "starting_structure": "a calculated one from the Open Quantum Materials Database"}, "values": {"plasma_frequency_eV": 4.44, "rms_fermi_velocity_1e5_m_per_s": 6.74, "resistivity_times_mean_free_path_1e-16_ohm_m2": 17.1, "lowest_plasma_frequency_eV": 4.15, "highest_plasma_frequency_eV": 4.97, "resistivity_times_mean_free_path_along_best_axis_1e-16_ohm_m2": 15.9, "resistivity_times_mean_free_path_along_worst_axis_1e-16_ohm_m2": 17.8}, "ground_state": {"method": "r²SCAN", "program": "dft", "energy_above_hull_meV_per_atom": 21, "magnetic_order": "none"}, "notes_on_the_results": {"notes": ["The plasma frequency is 4.15 eV in the ab plane and 4.97 along c, with a root mean square of 4.44. On their own k-mesh, these sums have 0.36 states per eV and atom at the Fermi level.", "The resistivity times λ is 17.8 × 10⁻¹⁶ Ω m² in the ab plane and 15.9 along c, with a harmonic mean of 17.1."]}, "run_times": {"this_property": ["r²SCAN single point with band energies, 3 runs (5 atoms, 400 k-points): from 11 s (bands at 87 k-points) to 26 s (bands at 320 k-points) on 4 vCPUs (AMD EPYC), summing to 53 s.", "BoltzTraP2, band interpolation and Boltzmann transport, 2 runs (5 atoms, 4 bands): 8 s (87 irreducible k-points) and 9 s (180 irreducible k-points) on 4 vCPUs (Intel Xeon).", "Together these used 4.7 vCPU-minutes."]}}